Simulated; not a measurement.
{"formula": "Ni4PtCu15", "space_group": "P4/mmm", "property": "optical response and colour of a metal", "method": {"name": "r²SCAN", "program": "dft", "known_error": "In our tests on 21 metals, its reflectance near 633 nm missed the measured one by 4 percentage points in the median, but by 19 to 28 in copper, TiN and AuAl₂, and in an earlier test by 38 in VN."}, "notes": ["The spectrum is that of independent particles, without local fields or spin–orbit coupling. The free electrons' damping isn't calculated, but taken as 0.1 eV. The transitions between bands are smeared by 0.1 eV, and their lifetimes, which would smooth peaks and dips, are left out.", "A reflectance is a flat surface's at normal incidence, and the colour is that of its mirror reflection in daylight. They and ε are means over polarisations. The film is free-standing and has that mean ε, and the sunlight is AM1.5G. The sphere is far smaller than the wavelength, and a value for a range is a mean over photon energy.", "r²SCAN puts the filled d bands of Cu too high, so any transitions from them begin too low, in a true metal by some tenths of an eV.", "The lowest plasmon is taken as the first energy at which ε₁ rises through zero with an ε₂ under 2, or under 5 if that zero is sharp."], "values": {"unscreened_plasma_energy_of_free_electrons_eV": 5.89, "polarisation_of_plasmon_and_onset": "none, as they are those of the mean ε", "lowest_plasmon_eV": null, "interband_onset_eV": null, "reflectance_percent": {"450 nm": 60, "550 nm": 63, "633 nm": 62, "650 nm": 63}, "permittivity_at_633_nm": {"ε1": -8.0, "ε2": 19}, "interband_ε2": {"0.5 eV": 25, "0.75 eV": 46, "1 eV": 41, "1.25 eV": 29, "1.5 eV": 23, "2 eV": 19, "3 eV": 9.4, "5 eV": 6.7}, "plasmonic_quality_−ε1/ε2_at_633_nm": 0.42, "colour_CIELAB": {"L*": 83, "a*": -2, "b*": 2, "C*": 3}, "sunlight_absorbed_by_an_opaque_piece_percent": 32, "daylight_through_a_10_nm_film_percent": 23, "width_of_hyperbolic_range_eV": 0.0, "absorption_of_a_small_sphere_in_water_um2_per_um3": {"400 to 700 nm": 18, "700 to 1350 nm": 4.4}, "mean_interband_ε2_from_800_to_2500_nm": 35}, "structure": {"cell": {"a": 3.586, "c": 17.759}, "sites": [["Ni", "2g", 0, 0, 0.2057], ["Ni", "2g", 0, 0, 0.4019], ["Pt", "1a", 0, 0, 0], ["Cu", "1c", 0.5, 0.5, 0], ["Cu", "2e", 0, 0.5, 0.5], ["Cu", "2h", 0.5, 0.5, 0.2059], ["Cu", "2h", 0.5, 0.5, 0.402], ["Cu", "4i", 0, 0.5, 0.1075], ["Cu", "4i", 0, 0.5, 0.3039]], "relaxed_in": "r²SCAN", "starting_structure": "a calculated one from the Alexandria database"}, "ground_state": {"method": "r²SCAN", "program": "dft", "energy_above_hull_meV_per_atom": 33, "magnetic_order": "none"}, "notes_on_the_results": {"notes": ["The mean ε₁ first rises through zero at 4.75 eV, but with an ε₂ of 5.2 that is too damped to count as a plasmon. The mean ε has no plasmon up to 24 eV.", "Up to 8 eV, the mean ε₂ of the transitions between bands has local peaks of 50 at 0.8 eV and 6.7 at 5.0 eV. It is already over 1 at 0.3 eV, the lowest energy that is looked at, so no onset is given.", "Between 0.5 and 5 eV, a small sphere of it in water absorbs with its most prominent peak at 4.24 eV, where its cross-section for each volume is 75 μm² per μm³ and ε is −1.8 + 5.4i. The sphere's plasmon needs ε₁ near −3.5 and a small ε₂.", "From 5.58 eV to 5.67 eV, ε₁ is negative for one polarisation and positive for another. But to count as hyperbolic it has to be larger in size than ε₂ in both, and no such range is 0.05 eV wide. Within that stretch it comes nearest at 5.64 eV, where ε is −0.28 + 6.4i across c and 0.10 + 6.1i along c."]}, "run_times": {"this_property": ["r²SCAN single point with independent-particle optics (20 atoms, 288 k-points, 290 bands, k·p interpolation between the k-points): 11 min on 4 vCPUs (Intel Xeon)."]}}